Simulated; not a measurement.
{"formula": "Th(SO4)(OH)2", "space_group": "Pnma", "property": "relaxed structure and formation energy", "method": {"name": "r²SCAN", "program": "our DFT code", "known_error": "On oxides and halides in our tests, it missed measured formation enthalpies by 0.07 eV per atom and volumes by 1% on average. Its competing phases and elements may have used any of our builds. Put on one zero, their energies agreed within 0.13 meV per atom in nine of ten, but about one magnetic run in fifty ended in another state."}, "notes": ["The values with spin–orbit coupling rest on a further run, with no atom moved. All the others leave it out. In our tests on ThN and ThTe, the coupling raised the formation energy by 0.01 eV per atom in our DFT code, but by 0.06 and 0.03 in VASP.", "The hull is built from a list of measured and predicted phases of these elements, in the same method. Most of those were relaxed by a learned potential and then loosely by DFT, which in a few left the potential's cell as it was.", "In our tests the cohesive energies of Th to Cm missed by up to 1 eV per atom.", "The formation energy leaves out zero-point energy, which matters with so much hydrogen.", "A label such as O1 counts that element's sites, in the structure's order.", "The formation energy is relative to fcc Th, H₂ molecules, orthorhombic S₈ and O₂ molecules.", "Our list of phases has no other structure of this formula, so none was compared.", "Thorium has no stable isotope, so this crystal is radioactive.", "The gap in r²SCAN is typically 20 to 30% too narrow, by our tests."], "structure": {"cell": {"a": 11.752, "b": 6.065, "c": 7.11}, "sites": [["Th", "4c", 0.0633, 0.25, 0.1484], ["H", "8d", 0.1603, -0.0178, 0.8338], ["S", "4c", 0.3609, 0.25, 0.948], ["O", "4c", 0.272, 0.25, 0.0956], ["O", "4c", 0.4735, 0.25, 0.0375], ["O", "8d", 0.0881, 0.5023, 0.8979], ["O", "8d", 0.1539, 0.5516, 0.3297]], "relaxed_in": "r²SCAN", "before_relaxation": {"source": "a measured one from the Crystallography Open Database", "space_group": "Pnma", "cell": {"a": 11.684, "b": 6.047, "c": 7.047}, "sites": [["Th", "4c", 0.0639, 0.25, 0.1483], ["H", "8d", 0.142, 0.037, 0.832], ["S", "4c", 0.3613, 0.25, 0.9469], ["O", "4c", 0.2726, 0.25, 0.0964], ["O", "4c", 0.4746, 0.25, 0.0351], ["O", "8d", 0.0881, 0.5013, 0.896], ["O", "8d", 0.1535, 0.551, 0.3283]]}}, "values": {"formation_energy_eV_per_atom": -2.201, "energy_above_hull_meV_per_atom": 0, "cohesive_energy_eV_per_atom": 5.26, "band_gap_eV": 5.82, "gap_is_direct": false, "least_direct_gap_eV": 5.84, "density_g_per_cm3": 4.75, "volume_Å3_per_atom": 12.67, "magnetic_order": "none", "formation_energy_with_spin_orbit_eV_per_atom": -2.202, "band_gap_with_spin_orbit_eV": 5.75, "least_direct_gap_with_spin_orbit_eV": 5.75, "dimensions_of_bonding": 3, "is_polar": false, "nearest_neighbours_Å": {"H–O": 0.97, "S–O": 1.47, "Th–O": 2.35}, "neighbours": {"Th": "8 O at 2.35 to 2.48 Å", "H": "1 O at 0.97 Å, facing 1 O at 2.22 Å (O–H···O 148°)", "S": "4 O (1 at 1.47 and 3 at 1.48 Å)", "O1, O2 and O4": "1 S at 1.47 to 1.48 Å and 1 Th at 2.47 to 2.48 Å", "O3": "1 H at 0.97 Å and 2 Th at 2.35 and 2.37 Å (Th–O–Th 115°)"}, "shortest_distances_of_other_pairs_Å": {"Th–Th": 3.98}, "lowest_mixture_of_other_formulas": [{"formula": "Th(SO4)2", "space_group": "P2_1/c", "share_of_atoms": 0.428, "formation_energy_eV_per_atom": -2.253, "structure_is_by_analogy": true}, {"formula": "Th(SO4)2·9H2O", "space_group": "P2_1/m", "share_of_atoms": 0.422, "formation_energy_eV_per_atom": -1.398, "structure_is_from": "the Materials Project"}, {"formula": "ThO2", "space_group": "Fm-3m", "share_of_atoms": 0.15, "formation_energy_eV_per_atom": -4.194, "structure_is_from": "the Materials Project"}], "energy_above_that_mixture_meV_per_atom": -18}, "measured": ["Measured at 100 K: a = 11.684 Å, b = 6.047 Å and c = 7.047 Å (Knope et al., Inorganic Chemistry, 2011; COD 4326173). The relaxed volume is 1.8% larger. In the measured cell, the relaxed fractional coordinates put every atom but H within 0.03 Å of its measured place, and every H within 0.40 Å. A measured place of H is often rough, above all where it was found with X-rays, which hardly see H and put it too near the atom that it is bonded to.", "Measured: volume 12.45 Å³/atom (100 K, diffraction)."], "notes_on_the_results": {"notes": ["DFT reaches this structure both by itself and after a learned potential has taken the relaxation's first steps. No distortion of lower symmetry was looked for, except any that an order of spins or orbitals brings, so the crystal may be unstable against one.", "Through its 8 O, Th shares edges with 2 Th, and corners with 4 S. Through its 4 O, S shares corners with 4 Th.", "The relaxed crystal is itself among the listed phases, one from the Materials Project, and the Materials Project or the COD lists a sample in its space group.", "No moments survive from a start with parallel spins.", "The band gap is indirect, from the zone-boundary point k = (0, 0, 0.5) to a point near k = (0, 0.33, 0). The least direct gap lies at the zone-boundary point k = (0, 0, 0.5). Here k is in the reciprocal axes of the conventional cell."]}, "run_times": {"relaxation_and_ground_state": ["The learned potential PET-MAD, first guess at the structure, which DFT may not use (40 atoms): 19 s on 4 vCPUs (AMD EPYC).", "Our DFT code, r²SCAN single point, 3 runs (40 atoms): from 14 s (24 k-points, spin-polarised) to 21 s (72 k-points) on 16 vCPUs (AMD EPYC), summing to 49 s.", "Our DFT code, r²SCAN single point (40 atoms, 18 k-points): 19 s on 4 vCPUs (AMD EPYC).", "Our DFT code, r²SCAN relaxation, 2 runs (40 atoms, 8 steps): 19 s (18 k-points) and 21 s (24 k-points) on 16 vCPUs (AMD EPYC).", "Our DFT code, r²SCAN single point with band energies, 3 runs (40 atoms, 16 k-points): from 12 s (bands at 17 k-points) to 28 s (bands at 60 k-points) on 16 vCPUs (AMD EPYC), summing to 55 s.", "Our DFT code, r²SCAN+SOC single point with band energies, 2 runs (40 atoms, 18 k-points, bands at 13 k-points): 31 to 40 s each on 16 vCPUs (AMD EPYC).", "Together these used 60 vCPU-minutes."]}}